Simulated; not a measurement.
{"step": "Rh(EtCp)(chd)* + O* → Rh(EtCp)* + cyclo[CH(O)CH2CH2CHCHCH]*", "abbreviations": {"EtCp": "ethylcyclopentadienyl, C7H9", "chd": "1,3-cyclohexadiene, C6H8"}, "face": "Rh(111)", "about": "Part of a network of reactions for the thermal atomic layer deposition of Rh on itself. The slab was cut from the crystal at rev-vdW-DF2's lattice (a = 3.811 Å), and is 6.6 Å thick, with its lowest 50% of atoms held. In rev-vdW-DF2's tests of this slab with Cl, CO and an adatom, a finer k-mesh than the energies' moved an energy of adsorption by up to 0.01 eV (0.6%), a wider cell (where the site was the same) by 0.04 eV (2.1%), and more held layers by 0.06 eV (3.0%), where the percentages are of those energies' mean size. The clean slab has no moment in rev-vdW-DF2, but r²SCAN+rVV10 has a magnetic state that is 3 meV an atom lower, which isn't used.", "method": "Plane-wave PAW DFT in our DFT code. rev-vdW-DF2 made the structures and vibrations, from starts that learned potentials proposed, and r²SCAN+rVV10, optB88-vdW and RPBE are single points on those structures. optB88-vdW is close kin to rev-vdW-DF2, so their agreement shows little, and RPBE has no dispersion, so it binds large fragments too weakly. A star marks what is adsorbed. Each fragment is alone in its cell on a clean face, where a film that grows is crowded and rough. Energies are electronic, with no zero-point energy unless they say so. The slab is Rh100, with its lowest 50 atoms held, in a cell of 1.57 nm² by 27.5 Å, with a dipole correction. Its k-mesh is 2×2 shifted for structures and 3×3 for energies, which are extrapolated from a Gaussian smearing of 0.2 eV. Each energy had a search for lower electronic states. rev-vdW-DF2's also tested for a magnet, and the other methods have spin only where it found one. Wavenumbers are with the slab held still, so by the reduced mass the stretch of a bond to one of its atoms is too low, by up to about half where that atom is much the lighter. Reactants and products are each at their lowest found, and apart, from runs that aren't among those timed here. For a metal complex that any cycle doses, a whole silane, H2, O2, O3 and N2O, that is only among the forms in which it lands from the gas. Atoms count as bonded within 1.22 times the sum of their covalent radii plus 0.1 Å, and hollows of different stacking aren't told apart.", "search": "The learned potential PET-MAD began 64 scans, and refined the lowest. Another learned potential climbed from 32 copies of the lowest tops. DFT tried 1 of the lowest paths, and a lower one may exist. Moves between sites and conformers are taken to be faster than the step. One calculator jumped between all these structures, which is the likely cause of any warning on its trajectory's energy.", "known_errors": ["Against 15 barriers of small molecules on Ru, Rh, Ir and NiAl, derived from measurements (three are those of functionals that match molecular beams, one of them RPBE), the mean absolute error was 0.41 eV (46% of the mean size) in rev-vdW-DF2, 0.50 (55%) in r²SCAN+rVV10, 0.35 (39%) in optB88-vdW and 0.16 (18%) in RPBE. On average rev-vdW-DF2 put the 7 from the gas 0.56 eV (77%) too low, the 5 splittings on the surface 0.29 eV (31%) too low and the 3 recombinations 0.28 eV (22%) too high. In rev-vdW-DF2, 29 differences between them of over 0.2 eV (0.87 on average) were 58% off, and 86% had the right sign. So rev-vdW-DF2 missed our pass mark (0.2 eV and 25%, with differences under 50% off and 85% right in sign). RPBE met it. Trends between faces are barely tested. No measured case had a halogen, a precursor or a large ligand, or was on Mo or a silicide.", "In all 26 whole reactions that were checked against tabulated enthalpies (of metal halides, carbonyls and RuO₄), all four methods put the way from the gaseous precursor to the film too far uphill, by a mean 1.6 to 1.9 eV a molecule (47% to 57% of the mean size). Their spread doesn't show this error, and how it's shared among the steps is unknown.", "A random 162 steps were searched again on PET-MAD alone, about three times as hard and from another seed. In rev-vdW-DF2 its top was over 0.1 eV lower (about 14% of a typical barrier) in 24, and that much higher in 11. Only 10 of the lower ones were converged saddles that lead to the products, and those were at most 0.5 eV lower.", "As a test of the program alone, VASP made r²SCAN+rVV10 single points on the same structures for 1099 steps of smaller fragments without spin. Its barriers differed from our DFT code's by a mean 0.004 eV (0.6% of their mean size), and by at most 0.03."], "outcome": "On the lowest proposed path DFT couldn't converge this step's saddle, so the barrier is only an estimate, which may be too high or too low. The top is no stationary point: DFT relaxed it with its reacting coordinates held where PET-MAD's path was highest, and with springs on any other bond within the adsorbate that was about to part. Its distances from the slab were held too, as a first relaxation slid away from that point or was otherwise unsound. ", "reaction_energy_eV": {"rev-vdW-DF2": -1.63, "r²SCAN+rVV10": -1.78, "optB88-vdW": -1.68, "RPBE": -1.27, "range": "0.51 eV, 32% of their mean size (0.15 eV without RPBE)", "signs": "agree"}, "in_rev-vdW-DF2": {"apart": {"Rh(EtCp)(chd)*": "C to 1 Rh (×4)", "O*": "O to 3 Rh", "Rh(EtCp)*": "Rh to 3 Rh", "cyclo[CH(O)CH2CH2CHCHCH]*": "O to 2 Rh; C to 1 Rh (×3)"}, "at_the_top": {"bonds_to_the_slab_Å": {"Rh1–Rh(s)": [2.89], "C18–Rh(s)": [2.12, 2.21], "H19–Rh(s)": [1.87], "C20–Rh(s)": [2.26], "C30–Rh(s)": [2.17], "O32–Rh(s)": [1.98, 1.99, 2.03]}, "own_bonds_Å": {"C2–C6": 1.52, "Rh1–C9": 2.21, "C6–C9": 1.49, "Rh1–C10": 2.2, "C9–C10": 1.45, "Rh1–C12": 2.25, "C10–C12": 1.43, "Rh1–C14": 2.19, "C12–C14": 1.43, "Rh1–C16": 2.18, "C9–C16": 1.44, "C14–C16": 1.44, "Rh1–C18": 2.32, "Rh1–H19": 1.83, "C18–H19": 1.27, "Rh1–C20": 2.13, "C18–C20": 1.48, "Rh1–H21": 1.98, "C20–H21": 1.17, "C20–C22": 1.39, "C22–C24": 1.48, "C24–C27": 1.53, "C18–C30": 1.45, "C27–C30": 1.51}, "bader_charge_e": -0.55, "bader_charges_e": {"Rh1": 0.39, "C2": 0.02, "C6": 0.06, "C9": -0.06, "C10": -0.09, "C12": -0.07, "C14": -0.08, "C16": -0.1, "C18": -0.21, "C20": -0.22, "C22": -0.01, "C24": 0.03, "C27": 0.06, "C30": -0.07, "O32": -0.78}, "work_function_eV": {"clean": 5.42, "with_it": 3.96}, "d_band_centre_of_the_bonded_atoms_when_clean_eV": -1.77, "largest_move_of_a_slab_atom_Å": 0.16, "wavenumbers_cm-1": "3 36 42 61 73 81 95 102 109 135 152 190 210 224 246 259 302 328 331 336 366 371 380 429 477 485 491 529 549 565 601 622 698 736 744 768 776 799 809 824 849 857 871 883 886 917 936 964 966 1000 1024 1030 1036 1038 1048 1077 1105 1130 1178 1191 1205 1206 1229 1261 1281 1307 1319 1330 1344 1347 1357 1367 1374 1377 1413 1428 1433 1439 1447 1540 2206 2762 2799 2875 2902 2918 2956 2963 2974 2980 2999 3065 3070 3130 3135 3152"}}, "notes": ["Rh(EtCp)(chd)* is taken as it lands from the gas, with no full bond from its Rh to the slab. A form with one may be much lower, and may be the one in which it lands on another face.", "Whatever has over nine atoms other than H is in a wider cell than the rest. Each energy is taken against its own cell's clean slab."], "run_times": ["a search for a fragment's poses with the learned potential PET-MAD (131 atoms): 1,600 s on 16 vCPUs (AMD EPYC).", "a search for a step's saddles with the learned potential PET-MAD (132 atoms): 6,555 s on 16 vCPUs (Intel Xeon).", "rev-vdW-DF2 search for a saddle and its ends in our DFT code, with the learned potential PET-MAD choosing the steps (132 atoms): 16,284 s on 16 vCPUs (AMD EPYC).", "rev-vdW-DF2 relaxation of a slab in our DFT code (100 atoms): 59 s on 16 vCPUs (AMD EPYC).", "rev-vdW-DF2 single point on a slab in our DFT code, with a search for lower electronic states, 3 runs (100 to 132 atoms): 39 to 1,992 s each on 16 vCPUs (AMD EPYC, Intel Xeon).", "r²SCAN+rVV10 single point on a slab in our DFT code, with a search for lower electronic states, 2 runs (100 to 132 atoms): 298 to 528 s each on 16 vCPUs (AMD EPYC).", "optB88-vdW single point on a slab in our DFT code, with a search for lower electronic states, 2 runs (100 to 132 atoms): 86 to 120 s each on 16 vCPUs (AMD EPYC).", "RPBE single point on a slab in our DFT code, with a search for lower electronic states, 2 runs (100 to 132 atoms): 68 to 150 s each on 16 vCPUs (AMD EPYC, Intel Xeon).", "searches for saddles and their ends with a learned potential, and not DFT (132 atoms): 31 s on one shared H100.", "rev-vdW-DF2 relaxation of a held top in our DFT code, with the learned potential PET-MAD choosing the steps (132 atoms): 415 s on 16 vCPUs (AMD EPYC).", "rev-vdW-DF2 force constants of an adsorbate by finite differences in our DFT code, 6 runs (132 atoms): 1,131 to 2,851 s each on 16 vCPUs (AMD EPYC, Intel Xeon)."]}